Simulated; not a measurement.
{"material": "Ba₀.₅Sr₀.₅HfO₃/PbSnO₃ on PbSnO₃(001)", "family": "junctions of perovskite oxides", "design": {"substrate": "PbSnO3", "face": "001", "first": "Ba0.5Sr0.5HfO3", "second": "PbSnO3"}, "junction": "Ba₀.₅Sr₀.₅HfO₃/PbSnO₃ on PbSnO₃(001)", "structure": "perovskite", "substrate": "PbSnO₃", "face": "(001)", "method": {"program": "dft", "version": "0.2.0 for most permittivities and relaxations of superlattices", "settings": "PAW at 520 eV. Each layer is relaxed in r²SCAN as a strained bulk crystal. Its band edges are those of a dielectric-dependent hybrid, which is PBE0 with its share of exact exchange set once to the inverse of the layer's electronic permittivity in r²SCAN. r²SCAN adds the shifts from a finer k-mesh and from spin–orbit coupling. The potentials at the atoms of an r²SCAN superlattice line up the two layers, whose middles are held while the interfaces relax, and the barriers are the mean of its two interfaces'."}, "check_against_measurements": {"summary": "The barrier for holes was compared with five measured junctions (Schafranek et al., 2011; Treske et al., 2015; Baniecki et al., 2017; Kim et al., 2019; Hoffmann et al., 2026), which are too few for a verdict. Two of the five are photoemission values that their authors think 0.3 and 0.4 eV too small, and two more junctions were left out since laboratories disagree. Its mean error was 0.58 eV in a value, more than the measured values' mean size of 0.34 eV, and 0.43 eV in a change between two junctions, which beats predicting no change (0.73 eV) only through one of the five. Two barriers calculated as 1.1 eV were measured as 0.16 and 0.30 eV, and one calculated as −0.54 eV as 0.15 eV. HSE06, which hadn't been chosen beforehand, did better on the same five, with 0.37 eV in a value and 0.16 eV in a change. The barrier for electrons did worse than predicting no change, with a mean error of 1.2 eV on six junctions, whose values were derived from valence offsets and gaps, or from tunnelling fits that their authors call underestimates (Kim et al., 2017 and 2019; Cho et al., 2021). Alloys and the gaps are unchecked.", "properties": {"barrier for holes": {"bar": "missed, with too few cases, an error in a change of 0.43 eV, against a bar of 0.35 and 0.73 for predicting no change, and an error in a value of 0.58 eV, against a bar of 0.17", "least_change_taken_as_resolved": "0.75 eV"}}, "failed": {"barrier for electrons": "an error in a change of 0.83 eV, against a bar of 0.13 and 0.27 for predicting no change"}}, "warnings": "An alloy is one small ordered cell, the interfaces are undoped, and the atoms don't vibrate. Whether a layer could be grown, or would relax its strain, separate or take another structure, is untested. Each bulk layer keeps a centre of inversion, so a ferroelectric is calculated unpolarised. The superlattice's free planes can polarise. In five junctions with a titanate, barring their moves in the plane changed the r²SCAN line-up by up to 0.05 eV. Relaxed in the DFT code's r²SCAN, eleven alloys' lattice constants lay from 0.1% below to 0.8% above the interpolated ones, so an alloy's strains can be out by that much. Two B cations in equal amounts are in rock-salt order, whose gap may be far from a random alloy's. The layers share an AO plane at one interface and a BO₂ plane at the other, and the barriers are the mean of the two. Those planes leave no charge even where the cations' valences differ, so any electron gas is left out.", "definitions": "The barrier for electrons is the second layer's conduction edge less the first's, and that for holes is the first's valence edge less the second's. Of the four methods, the last is the result, and the only one that the check against measurements speaks of. The substrate only sets the lattice in the plane. Strain is positive under tension, against a lattice that in an alloy is interpolated linearly between calculated ones.", "barriers_from_the_first_layer_into_the_second_eV": {"r²SCAN": {"electrons": -1.744, "holes": -0.548}, "HSE06": {"electrons": -1.904, "holes": -0.701}, "dielectric-dependent hybrid": {"electrons": -2.096, "holes": -1.003}, "that hybrid with spin–orbit coupling": {"electrons": -2.041, "holes": -0.965}}, "calculated_alignment": "straddling (type I)", "layers": [{"material": "Ba₀.₅Sr₀.₅HfO₃", "is_an_ordered_model_of_an_alloy": true, "strains_along_the_cell_vectors_in_the_plane_percent": [-1.45, -1.45], "principal_strains_in_the_plane_percent": [-1.45, -1.45], "strain_along_the_growth_percent": 1.49, "mean_bonds_A": {"Hf–O": 2.075}, "mean_B_O_B_angles_degrees": {"in the plane": 161.3, "across the plane": 180.0}, "electronic_permittivity_r2scan": 4.23, "share_of_exact_exchange": 0.237, "orbitals_of_the_edges_r2scan": {"valence": {"O 2p": 0.995}, "conduction": {"O 2p": 0.019, "Hf 5d": 0.98}}, "gap_eV": {"r²SCAN": 4.483, "HSE06": 5.483, "dielectric-dependent hybrid": 6.121, "that hybrid with spin–orbit coupling": 6.009}, "structure_before_relaxing_A": {"symbols": ["O", "O", "O", "O", "O", "O", "O", "O", "O", "O", "O", "O", "Hf", "Hf", "Hf", "Hf", "Ba", "Sr", "Ba", "Sr"], "cell": [[5.759, 0.0, 0.0], [0.0, 5.759, 0.0], [0.0, 0.0, 8.336969]], "positions": [[1.295775, 1.583725, -0.208441], [4.175275, 1.295775, 0.208441], [1.583725, 4.463225, -0.208441], [4.463225, 4.175275, 0.208441], [0.287927, 0.0, 2.084242], [2.591573, 2.8795, 2.084242], [1.583725, 1.295775, 4.376925], [4.463225, 1.583725, 3.960044], [1.295775, 4.175275, 4.376925], [4.175275, 4.463225, 3.960044], [-0.287927, 0.0, 6.252727], [3.167427, 2.8795, 6.252727], [0.0, 0.0, 0.0], [2.8795, 2.8795, 0.0], [0.0, 0.0, 4.168484], [2.8795, 2.8795, 4.168484], [2.8795, 0.0, 2.084242], [0.0, 2.8795, 2.084242], [2.8795, 0.0, 6.252727], [0.0, 2.8795, 6.252727]]}, "structure_after_relaxing_A": {"symbols": ["O", "O", "O", "O", "O", "O", "O", "O", "O", "O", "O", "O", "Hf", "Hf", "Hf", "Hf", "Ba", "Sr", "Ba", "Sr"], "cell": [[5.759, 0.0, 0.0], [0.0, 5.759, 0.0], [0.0, 0.00032, 8.387447]], "positions": [[1.183284, 1.696545, 8.387236], [4.101613, 1.222116, 1.3e-05], [1.657387, 4.537205, 8.387435], [4.575716, 4.062776, 0.000212], [-0.000208, 8e-05, 2.096862], [2.879176, 2.87958, 2.096862], [1.657387, 1.222276, 4.193736], [4.575716, 1.696385, 4.193512], [1.183284, 4.062936, 4.193935], [4.101613, 4.537044, 4.193711], [5.759208, 0.00024, 6.290585], [2.879824, 2.87974, 6.290585], [-0.0, 0.0, -0.0], [2.8795, 2.8795, -0.0], [-0.0, 0.00016, 4.193724], [2.8795, 2.87966, 4.193724], [2.879317, 8e-05, 2.096862], [6.7e-05, 2.87958, 2.096862], [2.879683, 0.00024, 6.290585], [-6.7e-05, 2.87974, 6.290585]]}}, {"material": "PbSnO₃", "is_an_ordered_model_of_an_alloy": false, "strains_along_the_cell_vectors_in_the_plane_percent": [0.0, 0.0], "principal_strains_in_the_plane_percent": [0.0, 0.0], "strain_along_the_growth_percent": -0.24, "mean_bonds_A": {"Sn–O": 2.066}, "mean_B_O_B_angles_degrees": {"in the plane": 160.4, "across the plane": 159.3}, "electronic_permittivity_r2scan": 5.58, "share_of_exact_exchange": 0.179, "orbitals_of_the_edges_r2scan": {"valence": {"O 2p": 0.794, "Pb 6s": 0.194, "Pb 6p": 0.005}, "conduction": {"O 2s": 0.125, "O 2p": 0.263, "Sn 5s": 0.56, "Pb 6s": 0.045, "Pb 6p": 0.006}}, "gap_eV": {"r²SCAN": 2.191, "HSE06": 2.878, "dielectric-dependent hybrid": 3.022, "that hybrid with spin–orbit coupling": 3.003}, "structure_before_relaxing_A": {"symbols": ["O", "O", "O", "O", "O", "O", "O", "O", "O", "O", "O", "O", "Sn", "Sn", "Sn", "Sn", "Pb", "Pb", "Pb", "Pb"], "cell": [[5.759, 0.0, 0.0], [0.0, 5.759, 0.0], [0.0, 0.0, 8.144]], "positions": [[1.295775, 1.583725, -0.203611], [4.175275, 1.295775, 0.203611], [1.583725, 4.463225, -0.203611], [4.463225, 4.175275, 0.203611], [0.287934, 0.0, 2.036], [2.591566, 2.8795, 2.036], [1.295775, 1.583725, 4.275611], [4.175275, 1.295775, 3.868389], [1.583725, 4.463225, 4.275611], [4.463225, 4.175275, 3.868389], [-0.287934, 0.0, 6.108], [3.167434, 2.8795, 6.108], [0.0, 0.0, 0.0], [2.8795, 2.8795, 0.0], [0.0, 0.0, 4.072], [2.8795, 2.8795, 4.072], [2.8795, 0.0, 2.036], [0.0, 2.8795, 2.036], [2.8795, 0.0, 6.108], [0.0, 2.8795, 6.108]]}, "structure_after_relaxing_A": {"symbols": ["O", "O", "O", "O", "O", "O", "O", "O", "O", "O", "O", "O", "Sn", "Sn", "Sn", "Sn", "Pb", "Pb", "Pb", "Pb"], "cell": [[5.759, 0.0, 0.0], [0.0, 5.759, 0.0], [0.0, 0.0, 8.124748]], "positions": [[1.300225, 1.57681, 7.831419], [4.179725, 1.30269, 0.293329], [1.579275, 4.45631, 7.831419], [4.458775, 4.18219, 0.293329], [0.369822, 0.029134, 2.031187], [2.509678, 2.908634, 2.031187], [1.300225, 1.57681, 4.355703], [4.179725, 1.30269, 3.769045], [1.579275, 4.45631, 4.355703], [4.458775, 4.18219, 3.769045], [5.389178, -0.029134, 6.093561], [3.249322, 2.850366, 6.093561], [0.0, -0.0, 0.0], [2.8795, 2.8795, 0.0], [0.0, -0.0, 4.062374], [2.8795, 2.8795, 4.062374], [2.92934, -0.06949, 2.031187], [-0.04984, 2.81001, 2.031187], [2.82966, 0.06949, 6.093561], [0.04984, 2.94899, 6.093561]]}}], "superlattice": {"thicknesses_A": {"Ba₀.₅Sr₀.₅HfO₃": 23.1, "PbSnO₃": 26.4}, "atoms_held": [1, 3, 6, 8, 11, 14, 17, 20, 23, 26, 29, 31, 34, 36, 39, 42, 45, 48, 51, 53, 56, 59, 63, 66, 70, 73, 76, 79, 82, 85, 89, 92, 95, 98, 102, 105, 108, 111, 115, 118], "structure_before_relaxing_A": {"symbols": ["O", "O", "O", "O", "O", "O", "O", "O", "O", "O", "O", "O", "O", "O", "O", "O", "O", "O", "O", "O", "O", "O", "O", "O", "O", "O", "O", "O", "O", "O", "O", "O", "O", "Hf", "Hf", "Hf", "Hf", "Hf", "Hf", "Hf", "Hf", "Hf", "Hf", "Hf", "Ba", "Ba", "Ba", "Sr", "Sr", "Sr", "Ba", "Ba", "Sr", "Sr", "Sr", "O", "O", "O", "O", "O", "O", "O", "O", "O", "O", "O", "O", "O", "O", "O", "O", "O", "O", "O", "O", "O", "O", "O", "O", "O", "O", "O", "O", "O", "O", "O", "O", "O", "O", "O", "O", "O", "O", "O", "Sn", "Sn", "Sn", "Sn", "Sn", "Sn", "Sn", "Sn", "Sn", "Sn", "Sn", "Sn", "Sn", "Pb", "Pb", "Pb", "Pb", "Pb", "Pb", "Pb", "Pb", "Pb", "Pb", "Pb", "Pb", "Pb"], "cell": [[5.759, 0.0, 0.0], [0.0, 5.759, 0.0], [0.0, 0.00088, 49.47091]], "positions": [[1.183284, 1.697105, 49.470699], [1.183284, 1.696545, 8.387236], [1.183284, 1.696865, 16.774683], [4.101613, 1.222436, 8.38746], [4.101613, 1.222756, 16.774907], [1.657387, 4.537765, 49.470898], [1.657387, 4.537205, 8.387435], [1.657387, 4.537525, 16.774882], [4.575716, 4.063096, 8.387659], [4.575716, 4.063416, 16.775106], [5.758792, 8e-05, 2.096862], [5.758792, 0.0004, 10.484309], [5.758792, 0.00072, 18.871756], [2.879176, 2.87958, 2.096862], [2.879176, 2.8799, 10.484309], [2.879176, 2.88022, 18.871756], [1.657387, 1.222276, 4.193736], [1.657387, 1.222596, 12.581183], [1.657387, 1.222916, 20.96863], [4.575716, 1.696385, 4.193512], [4.575716, 1.696705, 12.580959], [4.575716, 1.697025, 20.968406], [1.183284, 4.062936, 4.193935], [1.183284, 4.063256, 12.581382], [1.183284, 4.063576, 20.968829], [4.101613, 4.537044, 4.193711], [4.101613, 4.537364, 12.581158], [4.101613, 4.537684, 20.968605], [0.000208, 0.00024, 6.290585], [0.000208, 0.00056, 14.678032], [2.879824, 2.87974, 6.290585], [2.879824, 2.88006, 14.678032], [2.879824, 2.88038, 23.065479], [0.0, -0.0, -0.0], [0.0, 0.00032, 8.387447], [0.0, 0.00064, 16.774894], [2.8795, 2.87982, 8.387447], [2.8795, 2.88014, 16.774894], [0.0, 0.00016, 4.193724], [0.0, 0.00048, 12.581171], [0.0, 0.0008, 20.968618], [2.8795, 2.87966, 4.193724], [2.8795, 2.87998, 12.581171], [2.8795, 2.8803, 20.968618], [2.879317, 8e-05, 2.096862], [2.879317, 0.0004, 10.484309], [2.879317, 0.00072, 18.871756], [6.7e-05, 2.87958, 2.096862], [6.7e-05, 2.8799, 10.484309], [6.7e-05, 2.88022, 18.871756], [2.879683, 0.00024, 6.290585], [2.879683, 0.00056, 14.678032], [5.758933, 2.87974, 6.290585], [5.758933, 2.88006, 14.678032], [5.758933, 2.88038, 23.065479], [1.300225, 1.57769, 24.803337], [1.300225, 1.57769, 32.928085], [1.300225, 1.57769, 41.052833], [4.179725, 1.30357, 25.389995], [4.179725, 1.30357, 33.514743], [4.179725, 1.30357, 41.639491], [4.179725, 1.30269, 0.293329], [1.579275, 4.45719, 24.803337], [1.579275, 4.45719, 32.928085], [1.579275, 4.45719, 41.052833], [4.458775, 4.18307, 25.389995], [4.458775, 4.18307, 33.514743], [4.458775, 4.18307, 41.639491], [4.458775, 4.18219, 0.293329], [0.369822, 0.030014, 27.127853], [0.369822, 0.030014, 35.252601], [0.369822, 0.030014, 43.377349], [2.509678, 2.909514, 27.127853], [2.509678, 2.909514, 35.252601], [2.509678, 2.909514, 43.377349], [1.300225, 1.57769, 29.452369], [1.300225, 1.57769, 37.577117], [1.300225, 1.57769, 45.701865], [4.179725, 1.30357, 28.865711], [4.179725, 1.30357, 36.990459], [4.179725, 1.30357, 45.115207], [1.579275, 4.45719, 29.452369], [1.579275, 4.45719, 37.577117], [1.579275, 4.45719, 45.701865], [4.458775, 4.18307, 28.865711], [4.458775, 4.18307, 36.990459], [4.458775, 4.18307, 45.115207], [5.389178, 5.730746, 23.065479], [5.389178, 5.730746, 31.190227], [5.389178, 5.730746, 39.314975], [5.389178, 5.730746, 47.439723], [3.249322, 2.851246, 31.190227], [3.249322, 2.851246, 39.314975], [3.249322, 2.851246, 47.439723], [0.0, 0.00088, 25.096666], [0.0, 0.00088, 33.221414], [0.0, 0.00088, 41.346162], [2.8795, 2.88038, 25.096666], [2.8795, 2.88038, 33.221414], [2.8795, 2.88038, 41.346162], [2.8795, 2.8795, 0.0], [0.0, 0.00088, 29.15904], [0.0, 0.00088, 37.283788], [0.0, 0.00088, 45.408536], [2.8795, 2.88038, 29.15904], [2.8795, 2.88038, 37.283788], [2.8795, 2.88038, 45.408536], [2.92934, 5.69039, 27.127853], [2.92934, 5.69039, 35.252601], [2.92934, 5.69039, 43.377349], [5.70916, 2.81089, 27.127853], [5.70916, 2.81089, 35.252601], [5.70916, 2.81089, 43.377349], [2.82966, 0.07037, 23.065479], [2.82966, 0.07037, 31.190227], [2.82966, 0.07037, 39.314975], [2.82966, 0.07037, 47.439723], [0.04984, 2.94987, 31.190227], [0.04984, 2.94987, 39.314975], [0.04984, 2.94987, 47.439723]]}, "structure_after_relaxing_A": {"symbols": ["O", "O", "O", "O", "O", "O", "O", "O", "O", "O", "O", "O", "O", "O", "O", "O", "O", "O", "O", "O", "O", "O", "O", "O", "O", "O", "O", "O", "O", "O", "O", "O", "O", "Hf", "Hf", "Hf", "Hf", "Hf", "Hf", "Hf", "Hf", "Hf", "Hf", "Hf", "Ba", "Ba", "Ba", "Sr", "Sr", "Sr", "Ba", "Ba", "Sr", "Sr", "Sr", "O", "O", "O", "O", "O", "O", "O", "O", "O", "O", "O", "O", "O", "O", "O", "O", "O", "O", "O", "O", "O", "O", "O", "O", "O", "O", "O", "O", "O", "O", "O", "O", "O", "O", "O", "O", "O", "O", "O", "Sn", "Sn", "Sn", "Sn", "Sn", "Sn", "Sn", "Sn", "Sn", "Sn", "Sn", "Sn", "Sn", "Pb", "Pb", "Pb", "Pb", "Pb", "Pb", "Pb", "Pb", "Pb", "Pb", "Pb", "Pb", "Pb"], "cell": [[5.759, 0.0, 0.0], [0.0, 5.759, 0.0], [0.0, 0.00088, 49.47091]], "positions": [[1.305211, 1.627393, 49.419066], [1.183284, 1.696545, 8.387236], [1.181705, 1.698889, 16.753395], [4.101613, 1.222436, 8.38746], [4.111664, 1.238406, 16.808482], [1.629728, 4.504493, 49.347172], [1.657387, 4.537205, 8.387435], [1.657069, 4.542235, 16.745266], [4.575716, 4.063096, 8.387659], [4.563545, 4.076248, 16.793095], [5.880956, -0.00272, 2.113022], [5.758792, 0.0004, 10.484309], [5.827209, -0.051432, 18.875438], [2.690797, 2.913676, 2.11312], [2.879176, 2.8799, 10.484309], [2.766877, 2.893812, 18.876722], [1.647469, 1.226384, 4.249249], [1.657387, 1.222596, 12.581183], [1.668593, 1.217149, 21.071336], [4.548599, 1.679376, 4.124962], [4.575716, 1.696705, 12.580959], [4.598037, 1.715794, 20.789695], [1.173837, 4.064435, 4.292338], [1.183284, 4.063256, 12.581382], [1.18828, 4.065476, 21.045044], [4.109943, 4.522778, 4.152219], [4.101613, 4.537364, 12.581158], [4.092499, 4.552346, 20.927211], [-0.037363, 0.035548, 6.296305], [0.000208, 0.00056, 14.678032], [2.934891, 2.876605, 6.291243], [2.879824, 2.88006, 14.678032], [3.132286, 2.752913, 23.042648], [-0.002236, 0.030233, 0.035324], [0.0, 0.00032, 8.387447], [0.005708, 0.004977, 16.774949], [2.8795, 2.87982, 8.387447], [2.872827, 2.886684, 16.775776], [0.003914, -0.001758, 4.20279], [0.0, 0.00048, 12.581171], [-0.000646, 0.011791, 20.965975], [2.862266, 2.882344, 4.197652], [2.8795, 2.87998, 12.581171], [2.896919, 2.889465, 20.96782], [2.885181, 0.011467, 2.092792], [2.879317, 0.0004, 10.484309], [2.885025, 0.017878, 18.881992], [0.019215, 2.878917, 2.131404], [6.7e-05, 2.8799, 10.484309], [0.032889, 2.918892, 18.848215], [2.87931, -0.008359, 6.290483], [2.879683, 0.00056, 14.678032], [5.732316, 2.856191, 6.29673], [5.758933, 2.88006, 14.678032], [5.743921, 2.907754, 23.011788], [1.19962, 1.65412, 24.875064], [1.300225, 1.57769, 32.928085], [1.295861, 1.582366, 41.061986], [4.09388, 1.19711, 25.297149], [4.179725, 1.30357, 33.514743], [4.173513, 1.29632, 41.629971], [4.20861, 1.347542, 0.188673], [1.62553, 4.485152, 24.794676], [1.579275, 4.45719, 32.928085], [1.587497, 4.463084, 41.068395], [4.552568, 4.063051, 25.213698], [4.458775, 4.18307, 33.514743], [4.473537, 4.170521, 41.632438], [4.51832, 4.145146, 0.23913], [0.343068, -0.020912, 27.112581], [0.369822, 0.030014, 35.252601], [0.359415, 0.036092, 43.377298], [2.532347, 2.937889, 27.112174], [2.509678, 2.909514, 35.252601], [2.52409, 2.919825, 43.379559], [1.277729, 1.587757, 29.407529], [1.300225, 1.57769, 37.577117], [1.252646, 1.631088, 45.680778], [4.141306, 1.259968, 28.871681], [4.179725, 1.30357, 36.990459], [4.108287, 1.229579, 45.195687], [1.598118, 4.468986, 29.427552], [1.579275, 4.45719, 37.577117], [1.672382, 4.54248, 45.644548], [4.477912, 4.151358, 28.879713], [4.458775, 4.18307, 36.990459], [4.536829, 4.106695, 45.171901], [5.498813, 5.799366, 23.041893], [5.393916, 5.726437, 31.186905], [5.389178, 5.730746, 39.314975], [5.472307, 5.670879, 47.430141], [3.243922, 2.838426, 31.186968], [3.249322, 2.851246, 39.314975], [3.22596, 2.90185, 47.445557], [0.014014, -0.016604, 25.073794], [0.0, 0.00088, 33.221414], [-0.005608, 0.000616, 41.343135], [2.863856, 2.858109, 25.072381], [2.8795, 2.88038, 33.221414], [2.886681, 2.877131, 41.344691], [2.898169, 2.908516, 0.042774], [-0.012155, -0.008914, 29.151933], [0.0, 0.00088, 37.283788], [0.010226, 0.006252, 45.407012], [2.887196, 2.870394, 29.152785], [2.8795, 2.88038, 37.283788], [2.871109, 2.879087, 45.415097], [2.892599, 5.656852, 27.124444], [2.92934, 5.69039, 35.252601], [2.900811, 5.668107, 43.386018], [5.75187, 2.800575, 27.068903], [5.70916, 2.81089, 35.252601], [5.730652, 2.805212, 43.377998], [2.936639, 0.078968, 23.045309], [2.833408, 0.071633, 31.180589], [2.82966, 0.07037, 39.314975], [2.861959, 0.074604, 47.417539], [0.047243, 2.950687, 31.1772], [0.04984, 2.94987, 39.314975], [-0.049823, 3.014407, 47.504075]]}}, "run_times": ["r²SCAN relaxation of a strained layer in the DFT code, 4 runs (20 atoms): 46 to 65 s each on 16 vCPUs (AMD EPYC).", "r²SCAN bands and permittivity of a strained layer in the DFT code, 2 runs (20 atoms): 94 to 135 s each on 16 vCPUs (AMD EPYC).", "r²SCAN, HSE06, dielectric-dependent hybrid and spin–orbit levels of a strained layer in the DFT code, 2 runs (20 atoms): 162 to 302 s each on 16 vCPUs (AMD EPYC, Intel Xeon).", "r²SCAN relaxation of the superlattice (120 atoms): 232 s on 16 vCPUs (AMD EPYC)."]}